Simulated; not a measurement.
{"property": "adsorption energy", "adsorbate": "ZnMe2", "adsorbate_name": "dimethylzinc", "adsorbate_formula": "C2H6Zn", "surface": "bare NiAl(110)", "series": ["Adsorption of ZnMe2 on bare silicides and aluminides, changing the compound"], "definition": "The energy of the slab with one adsorbate, less those of the relaxed clean slab and the free adsorbate, so that a negative one means binding. It has no zero-point, thermal or spin–orbit term.", "method": "Plane-wave PAW DFT, with a dipole correction and Gaussian smearing of 0.2 eV, extrapolated to none. r²SCAN+rVV10 relaxed the slabs at a cutoff of 570 eV with a shifted 2×2 mesh, and their energies are single points with a Γ-centred 3×3 mesh. rev-vdW-DF2 and vdW-DF2 each relaxed the lowest structure and its references again, with no search of its own (so a looser form may be lower in it) and with the slab scaled to its own lattice, at 510 eV (570 for vdW-DF2). The free adsorbate is in a box, at Γ with 0.01 eV of smearing, relaxed from a conformer that the learned potential OrbMol chose. The DFT code's cutoffs are the middle of a smooth edge, and its single points have its search for lower electronic states. The slab's runs have no spin.", "slab": "The slab was cut from the bulk crystal, with 4 atomic layers. The lowest 2 are held at the bulk's places. Its cell has 32 Ni and 32 Al, and one adsorbate on one side, which is 1.08 per nm².", "search": "The learned potential PET-MAD with D3 and another learned potential proposed poses from 240 starts and 48 further moves. DFT took a few steps in 16 trials, and went on to relax 8. The search was for the whole molecule, and didn't look for its reactions, whose products may lie much lower. Starts were put in contact, so a barrier may lie between the gas and a structure here.", "known_errors": "Against 16 measured energies of NH₃ and small organic molecules on Cu, Ag, Au and Pt, r²SCAN+rVV10 failed our check. It missed them by 0.22 eV on average (31% of their mean), always binding too strongly, and changes between like cases by 0.22 eV (42%). The other methods' errors in the energies were 11% in rev-vdW-DF2, 34% in vdW-DF2 and 55% in RPBE (4 cases). None of those adsorbates had Zn. Against the RPA on its own structures, on Cu, Ru, Mo and TiN, r²SCAN+rVV10 bound molecules more strongly by 0.42 eV on average (44%, in 38 cases), and atoms and radicals by 0.45 eV (12%, in 17). rev-vdW-DF2 did so by 21% and 13%. In 70 random cases, two searches that were at least as thorough as this one differed by over 0.05 eV in five (by up to 1.2 eV, or about 50%), and in a sixth only one of them found a minimum with the molecule whole. So a lower structure is missed in a few per cent or more. In 25 cases, 1.3 to 2 times the area moved the energy by 0.02 eV on average (1%), and 0.19 at most. On ten metallic faces two more held layers moved CO's and O's energies by 0.06 eV on average (2%), and by 0.13 at most.", "adsorption_energy_eV": {"r²SCAN+rVV10": -0.52, "rev-vdW-DF2": -0.36, "vdW-DF2": -0.31}, "agreement": "The 3 functionals agree on the sign. They span 0.21 eV, or 40% of r²SCAN+rVV10's value.", "lower_product_from_another_start": {"about": "So in r²SCAN+rVV10 the whole adsorbate is at best metastable. The barrier to this wasn't calculated and may be high, and other products may lie lower.", "binding": "It is split into CH3Zn (bonded to the surface's Al and Ni) and CH3 (bonded to the surface's Al and Ni). Within the adsorbate 1 Zn–C bond opened.", "energy_from_the_same_zero_eV": {"r²SCAN+rVV10": -1.47, "rev-vdW-DF2": -1.11, "vdW-DF2": -0.58}}, "log10_of_the_desorption_rate_per_s": {"about": "Only an estimate, which takes the binding energy for the barrier. Its prefactor of 1e16 per second is assumed, and could be off by two or three powers of ten. Each 0.1 eV of error in the energy is about another, and r²SCAN+rVV10 mostly binds too strongly, so the true rate is probably higher, and may lie outside the range. A reaction may come first.", "150 °C": {"r²SCAN+rVV10": 10, "range_over_the_functionals": [10, 12]}, "300 °C": {"r²SCAN+rVV10": 11, "range_over_the_functionals": [11, 13]}}, "in_r²SCAN+rVV10": {"geometry": {"about": "A bond here is a distance within 0.4 Å of the sum of two covalent radii, or 0.3 Å with H.", "binding": "Its Zn is bonded to 2 Al of the surface.", "bonds_to_the_surface": {"adsorbate Zn (which had bonds to 2 C) to surface Al": {"ang": [2.69, 2.69], "bond_index_ICOBI": [0.12, 0.12]}}, "height_of_its_lowest_Zn_over_the_outermost_Al_and_Ni_ang": 2.39, "its_most_changed_bonds_free_and_adsorbed_ang": {"Zn–C": [[1.914, 1.976], [1.914, 1.976]]}, "angles_free_and_adsorbed_deg": {"at its bonded Zn": [[180.0], [137.8]]}, "largest_move_in_the_slab_but_for_H_ang": {"Al": 0.04}, "shortest_distance_to_its_periodic_images_ang": 6.31}, "parts_of_the_energy_eV": {"straining_the_slab": 0.01, "straining_the_adsorbate": 0.48, "between_its_periodic_images_without_the_slab": 0.0, "joining_the_two_in_those_shapes": -1.01}, "rVV10's_term_within_the_whole_eV": -0.32, "bader_charges_e": {"net_on_the_adsorbate's_atoms": -0.23, "at_its_closest_bonds_before_and_after": {"adsorbate Zn (which had bonds to 2 C)": [0.8, 0.54], "surface Al": [1.51, 1.6]}}, "dipole_of_the_free_adsorbate_debye": 0.0, "work_function_clean_and_covered_eV": [4.87, 4.68], "other_relaxed_structures": [{"binding": "No atom of it is within bonding distance of the surface, and it has no ordinary hydrogen bond.", "energy_from_the_same_zero_eV": -0.22}], "structure": {"about": "In Å, from the slab's nearest atom, with z along the outward normal.", "cell_ang": [[11.43, 0.0, 0.0], [-5.715, 8.082, 0.0], [0.0, 0.0, 27.0]], "adsorbate": ["Zn 1.46 -0.01 2.27", "C 3.30 -0.02 2.98", "H 3.90 0.85 2.71", "H 3.86 -0.93 2.73", "H 3.13 -0.01 4.06", "C -0.39 0.01 2.98", "H -0.95 0.91 2.73", "H -0.99 -0.87 2.70", "H -0.22 -0.02 4.06"], "nearest_atoms_of_the_slab": ["Al 0.00 0.00 0.00", "Al 2.91 0.00 0.00", "Ni 1.46 -2.00 -0.21", "Ni -1.42 -2.03 -0.23", "Ni 1.45 2.01 -0.21", "Ni 4.33 -2.02 -0.23", "Ni 4.33 2.03 -0.23", "Ni -1.42 2.02 -0.23", "Al 5.76 0.00 -0.03", "Al -2.85 0.00 -0.03"]}}, "as_the_other_functionals_relaxed_it": {"rev-vdW-DF2": {"lattice_longer_by_percent": 0.8, "binding": "No atom of it is within bonding distance of the surface, and it has no ordinary hydrogen bond.", "distance_from_its_Zn_to_Al_ang": 3.46}, "vdW-DF2": {"lattice_longer_by_percent": 2.8, "binding": "No atom of it is within bonding distance of the surface, and it has no ordinary hydrogen bond.", "distance_from_its_Zn_to_Al_ang": 4.02}}, "orbital_levels_from_the_vacuum_eV": {"about": "An empty level within 1.2 eV of the vacuum is left out.", "r²SCAN+rVV10": {"free_adsorbate": {"highest_filled": -6.28}}}, "runs_below": "They are those on the slab with its adsorbate, and any that ran out of memory. The references' had like inputs, and are left out with their warnings. The first steps were stopped after six on purpose, which the DFT code can call a failure.", "run_times": ["relaxations with a learned potential, and not DFT (73 atoms): 37 s on one shared H100.", "search for poses with the learned potential PET-MAD-S 1.6.0 and D3 (73 atoms): 754 s on 16 vCPUs (AMD EPYC).", "r²SCAN+rVV10 first steps from several poses in the DFT code, 5 runs (73 atoms): 216 to 1,429 s each on 8 vCPUs (AMD EPYC, Intel Xeon).", "r²SCAN+rVV10 relaxation, 8 runs (73 atoms): 60 to 686 s each on 8 vCPUs (AMD EPYC, Intel Xeon).", "r²SCAN+rVV10 single point, 3 runs (73 atoms): 580 to 676 s each on 8 vCPUs (AMD EPYC, Intel Xeon).", "rev-vdW-DF2 relaxation, 2 runs (73 atoms): 92 to 287 s each on 8 vCPUs (AMD EPYC).", "rev-vdW-DF2 single point, 2 runs (73 atoms): 58 to 64 s each on 8 vCPUs (AMD EPYC).", "vdW-DF2 relaxation, 2 runs (73 atoms): 356 to 834 s each on 8 vCPUs (AMD EPYC, Intel Xeon).", "vdW-DF2 single point, 2 runs (73 atoms): 78 to 149 s each on 8 vCPUs (AMD EPYC, Intel Xeon)."]}